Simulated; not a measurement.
{"formula": "Ca11InSb9", "space_group": "Iba2", "property": "effective masses", "method": {"name": "r²SCAN+rVV10 without spin–orbit coupling or phonons, as the bare bands' conductivity masses, averaged over each edge's carriers at 300 K", "program": "The DFT code and BoltzTraP2 26.3.1", "known_error": "In our tests against HSE06 with spin–orbit coupling, r²SCAN's mean masses were 8% off for the electrons of 12 semiconductors and 13% off for the holes of nine, which were mostly too light."}, "notes": ["A carrier's mass is the harmonic mean over directions.", "The distance to the next band is the least at one k-point, among the states within 0.1 eV of the edge.", "Spin–orbit coupling on its heavy atoms can change the masses markedly.", "Coordinates of k are in the reciprocal axes of the conventional cell.", "The remaining notes are on the crystal's structure and ground state.", "Without spin–orbit coupling, a narrow gap in r²SCAN+rVV10 of a compound of Sb, Te, Hg or Tl can be too wide as well as too narrow."], "values": {"electron_mass_mₑ": 1.5, "electron_masses_by_direction_mₑ": {"along b": 0.81, "along c": 1.5, "along a": 6.6}, "electron_density_of_states_mass_mₑ": 3.7, "effective_density_of_conduction_states_at_300_K_per_cm3": 1.8e+20, "conduction_bottom_at": "near k = (0.08, 0.61, 0.08)", "distance_to_the_next_conduction_band_eV": 0.0, "hole_mass_mₑ": 0.47, "hole_masses_by_direction_mₑ": {"along b": 0.4, "along c": 0.5, "along a": 0.54}, "hole_density_of_states_mass_mₑ": 1.1, "effective_density_of_valence_states_at_300_K_per_cm3": 2.9e+19, "valence_top_at": "near k = (0, 0.17, 0)", "distance_to_the_next_valence_band_eV": 0.03}, "structure": {"cell": {"a": 11.833, "b": 12.521, "c": 16.728}, "sites": [["Ca", "4a", 0, 0, 0], ["Ca", "8c", 0.073, 0.2779, 0.0173], ["Ca", "8c", 0.088, 0.2733, 0.3351], ["Ca", "8c", 0.1632, 0.1765, 0.6763], ["Ca", "8c", 0.1836, 0.4431, 0.8039], ["Ca", "8c", 0.1826, 0.447, 0.5463], ["In", "4a", 0, 0, 0.2833], ["Sb", "4b", 0, 0.5, 0.424], ["Sb", "8c", 0.0356, 0.3914, 0.1784], ["Sb", "8c", 0.1352, 0.1189, 0.1705], ["Sb", "8c", 0.1512, 0.1431, 0.8664], ["Sb", "8c", 0.1753, 0.1769, 0.4938]], "relaxed_in": "r²SCAN+rVV10", "starting_structure": "a calculated one from the Materials Project"}, "ground_state": {"method": "r²SCAN+rVV10", "program": "dft", "energy_above_hull_meV_per_atom": 0, "magnetic_order": "none"}, "run_times": {"this_property": ["r²SCAN+rVV10 single point with band energies, 7 runs (42 atoms, 2×2×2 k-mesh): from 23 s (bands at 2 k-points) to 12 min (bands at 320 k-points) on 16 vCPUs (AMD EPYC), summing to 43 min.", "BoltzTraP2, band interpolation and Boltzmann transport (42 atoms, 9 bands, 583 irreducible k-points): 6 s on 4 vCPUs (Intel Xeon).", "Together these used 12 vCPU-hours."]}}